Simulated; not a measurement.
{"material": "amorphous Si₆₀Ta₂₅La₁₅ oxide", "family": "silicate, aluminate and oxynitride glasses", "design": {"Al": 0, "Mg": 0, "Sr": 0, "La": 15, "Y": 0, "Sc": 0, "Ta": 25, "Ti": 0, "nitrogen": 0}, "nominal_atomic_percent": {"Si": 19.67, "Ta": 8.2, "La": 4.92, "O": 67.21}, "method": "A learned potential (a NEP fitted to r²SCAN) cooled 16 melts of about 397 atoms from 3775 K at 7 K/ps in LAMMPS. Anions were kept from pairing in the melts, and any percentage of N in the name is of the anions. The densities and neighbours are the potential's, at 300 K, over the 16 that stayed amorphous. The mean coordination counts the anions around a cation, which lie within 3.2 Å of La, 2.1 Å of Si and 2.6 Å of Ta. The neighbours are counted in the same way. The rest are means over small cells, which the potential quenched faster. r²SCAN in the DFT code relaxed the atoms without spin, in a cell whose volume the potential had set, and HSE06 was run on the result. A gap lies between a cell's highest filled and lowest empty levels at Γ, so tail and defect states count. The formation energy is from the elements' crystals and O₂ and N₂ molecules, with no correction. The quench is many orders of magnitude faster than any real melt's, and the glass has no hydrogen or pores, so a deposited film may be denser or lighter. This composition may crystallise or unmix when it is really melted.", "check_against_measurements": {"summary": "This method's density was compared with 56 measurements on bulk silicate, aluminate and oxynitride glasses, of which 23 were new after the potential's last refit. It was 4% low on average and 11% low at worst, in the only glass with Ta, and a change between two glasses was off by 3.7% (root mean square). Only one glass had Ti, and every one with nitrogen also had Mg, Sr, Sc, Y or La. The number density is the same quantity over the known mean mass, so it has the same errors. No deposited film was compared, and nor was any gap, formation energy or coordination number.", "properties": {"density": {"bar": "met", "least_change_taken_as_resolved": "8%"}, "number density": {"bar": "met", "least_change_taken_as_resolved": "8%"}}}, "density_g_per_cm3": {"mean": 4.099, "standard_error": 0.016}, "atoms_per_nm3": {"mean": 65.085, "standard_error": 0.252}, "mean_coordination": {"mean": 4.777, "standard_error": 0.013}, "formation_energy_ev_per_atom": {"mean": -3.046, "standard_error": 0.008}, "r2scan_gap_ev": {"mean": 4.251, "standard_error": 0.049}, "hse06_gap_ev": {"mean": 5.396, "standard_error": 0.05}, "each_glass_density_g_per_cm3": [4.116, 4.126, 4.105, 4.108, 4.098, 4.131, 4.065, 4.054, 3.934, 4.218, 4.059, 4.077, 4.183, 4.061, 4.142, 4.103], "neighbours": {"La": {"O": {"number": 6.869, "distance_angstrom": 2.56}}, "Si": {"O": {"number": 4.004, "distance_angstrom": 1.628}}, "Ta": {"O": {"number": 5.381, "distance_angstrom": 1.972}}}, "small_cells": {"asked": 6, "relaxed": 6, "with_hse06": 6, "whose_relaxation_ended_early": 0, "with_crystalline_order": 0}, "run_times": ["a learned potential's quench at 7 K/ps in LAMMPS, 4 melts to a run, 4 runs (396 to 400 atoms): 3,525 to 4,287 s each on 4 vCPUs (AMD EPYC, Intel Xeon).", "a learned potential's quench of 6 small cells in LAMMPS (79 atoms): 254 s on 4 vCPUs (AMD EPYC).", "r²SCAN relaxation, 6 runs (76 to 79 atoms): 44 to 79 s each on 16 vCPUs (AMD EPYC, Intel Xeon).", "r²SCAN single point, 6 runs (76 to 79 atoms): 5 to 12 s each on 16 vCPUs (AMD EPYC, Intel Xeon).", "HSE06 single point, 6 runs (76 to 79 atoms): 14 to 29 s each on 16 vCPUs (AMD EPYC, Intel Xeon)."]}